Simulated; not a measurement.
{"formula": "HfPdGe", "space_group": "P2_1/m", "property": "surface energy and work function", "of": {"face": "(0 0 1)", "termination": "Pd, with Ge at 0.50 Å and Hf at 0.93 Å beneath it as cut"}, "method": {"name": "r²SCAN on a slab", "program": "dft", "known_error": "In our r²SCAN tests, work functions were 0.2 eV too low on average and up to 0.7 (37 faces of 16 crystals), and five elements' mean surface energies within 21% of measurement; compounds' are untested."}, "notes": ["The surface stress is rough: in our test on one face of a metal, it went from 0.8 to 1.9 N/m with the mesh and the thickness.", "The slab is bare and stoichiometric. A learned potential (PET-OMat) chose its cut and starting positions, from which r²SCAN relaxed it. A reconstruction may have been missed, and no other thickness was tried.", "The values leave out spin–orbit coupling."], "values": {"surface_energy_J_per_m2": 1.89, "work_function_eV": 4.37, "tensile_surface_stress_averaged_over_directions_N_per_m": 2.5, "outer_atoms_move_out_from_slab_middle_A": {"Pd": -0.19}}, "structure": {"cell": {"a": 6.674, "b": 3.942, "c": 11.473, "beta": 90.07}, "sites": [["Hf", "2e", 0.0304, 0.25, 0.2078], ["Hf", "2e", 0.533, 0.25, 0.122], ["Hf", "2e", 0.6619, 0.25, 0.4209], ["Pd", "2e", 0.0029, 0.25, 0.5911], ["Pd", "2e", 0.142, 0.25, 0.9587], ["Pd", "2e", 0.6275, 0.25, 0.7058], ["Ge", "2e", 0.2511, 0.25, 0.4158], ["Ge", "2e", 0.2615, 0.25, 0.75], ["Ge", "2e", 0.7493, 0.25, 0.9156]], "relaxed_in": "r²SCAN", "starting_structure": "a calculated one from the Materials Project", "slab": {"atoms": 18, "thickness_A": 11.5, "surface_cell": {"a": 3.94, "b": 6.67, "gamma": 90.0}}}, "ground_state": {"method": "r²SCAN", "program": "dft", "energy_above_hull_meV_per_atom": 0, "magnetic_order": "none"}, "notes_on_the_results": {"notes": ["The cut breaks 15.2 Hf–Pd (2.95 to 3.21 Å), 15.2 Pd–Ge (2.55 Å), 7.6 Hf–Ge (2.78 Å), 7.6 Hf–Hf (3.45 Å) and 7.6 Pd–Pd (2.89 Å) bonds per nm², for the two new faces together.", "Another cut of this face gives 1.95 J/m²."]}, "run_times": {"this_property": ["The learned potential PET-OMat, first guess at the structure, which DFT may not use (18 atoms): 15 s on 4 vCPUs (AMD EPYC).", "The learned potential PET-OMat, screening and relaxations of candidate slabs, 3 runs (at most 112 atoms): from 35 s (1 face) to 3.9 min (15 faces) on 16 vCPUs (Intel Xeon), summing to 5.9 min.", "r²SCAN relaxation in a fixed cell, 4 runs (cell with vacuum): from 36 s (18 atoms, 60 k-points, 5 steps) to 4.4 min (90 atoms, 15 k-points, 5 steps) on 16 vCPUs, summing to 7.3 min.", "r²SCAN single point, 7 runs: from 33 s (18 atoms, 126 k-points, cell with vacuum) to 5.9 min (90 atoms, 28 k-points, cell with vacuum) on 16 vCPUs, summing to 13 min.", "Together these used 7.1 vCPU-hours.", "These runs were for 4 cuts of its faces together."]}}